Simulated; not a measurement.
{"defect": "interstitial H", "place": "5.3 Å into the In₀.₅Ga₀.₅P from interface 1, the (001) interface of GaAs under In₀.₅Ga₀.₅P", "stack": "In₀.₅Ga₀.₅P on GaAs(001)", "series": ["interstitial H in a stack of In₀.₅Ga₀.₅P on GaAs(001), by its depth at interface 1, the (001) interface of GaAs under In₀.₅Ga₀.₅P"], "model": "The clean cell has 192 atoms and is 11.3 × 11.3 Å in the plane. It repeats 18 Å of GaAs and 16 Å of In₀.₅Ga₀.₅P, with no vacuum. The cell is a coherent (001) superlattice of 18 Å of GaAs and 16 Å of In₀.₅Ga₀.₅P, with GaAs's r²SCAN lattice constant in the plane (a = 5.668 Å). The In₀.₅Ga₀.₅P is compressed by 0.2%. An alloy is ordered, so that each site's four neighbours have their sublattice's mean composition, and its band edges differ somewhat from a random one's. Both interfaces have Ga–P bonds. It was built from the ideal lattices, and r²SCAN relaxed its atoms and its period.", "method": "Plane-wave PAW DFT in our DFT code, with waves that fade out about a cutoff of 510 eV and end at 561, the one k-point (¼, ¼, ¼) and 0.01 eV of Gaussian smearing. The meta-GGA r²SCAN and the screened hybrid HSE06 each relaxed all the atoms, at a fixed lattice. The learned potential PET-MAD, which knows no charge, relaxed 70 starts near this site and proposed 32 forms. Rough neutral single points, and then the relaxed states' orbitals, suggested which charges could be stable with the Fermi level between about -0.4 and 1.5 eV on HSE06's scale below. No charge past ±4 was tried, nor past ±2 in a cell that differs from the clean one only by an O atom or an added H. r²SCAN relaxed the likeliest forms, and some that were built by rule, with the charge +1, 0 or −1. In each charge that it held, it also relaxed any new form among the lowest two that another learned potential found from those forms and 32 or more distortions. That search had two rounds, whose starts and forms are counted together, repeats included. The second had more and other distortions, and handed up to twice as many forms to r²SCAN. HSE06 relaxed the lowest of them and further starts, with the charge +1, 0 or −1. Each charge's lowest state was then solved again, in every functional, with a free spin and a search for lower electronic states. A charge counts only if it stays at the defect. Its periodic images are removed by this study's own solution of Komsa and Pasquarello's model, with a Gaussian charge and a fitted dipole between layers of calculated permittivity, lined up at the far atoms. As a check, HSE06 relaxed each state again in a cell of twice the area, without that search. A layer's band edges are calculated apart, in the same functional on a k-mesh, and lined up by the potential at its inner atoms. They are the bulk material's, and lack a thin layer's confinement, though a monolayer's are those of the lone sheet. A crystal's have r²SCAN's shift from spin–orbit coupling, which nothing else has, and a glass's lie in the tails of its bands. No energy has vibrations or temperature.", "known_errors": "Against 10 measured levels of dangling bonds at Si and SiC under SiO₂, HSE06 was 0.58 eV off on average (28% of the gap). That failed our check, as it did no better between like cases than predicting no change. On Si its +1/0 levels were on average 0.31 eV too low (28%), and its 0/−1 levels 0.13 eV too high (12%). On SiC those of a C adatom over a second-layer C, which may not be the measured centre, were 2.01 eV too high (62%). Against 46 measured levels of main-group defects in bulk crystals, placed in the middle of such stacks' channels, HSE06 gave a value for 43, and was 0.13 eV off on average (7% of the gap). That missed our marks, but beat predicting no change between like cases. Against 24 measured levels of transition metals placed likewise, HSE06 was 0.18 eV off on average (13% of the gap). That passed our check. Against 7 measured valence offsets of heterojunctions, HSE06 was 0.12 eV off on average (23% of their size). That missed our marks, but beat predicting no change between like cases. HSE06's isotropic hyperfine couplings were a median of 22% from 9 measured ones. That missed our marks, but beat predicting no change between like cases. A 4×4 k-mesh moved r²SCAN's formation energies of seven defects by up to 0.03 eV (about 1%) in a stack on Si that is 12 Å wide, and a Si vacancy's by 0.18 eV (about 5%) in one of 11 Å. The search for forms had one round unless the method says two, and it can miss a lower one, above all in a glass. After one round, a harder search put some charge over 0.1 eV lower in r²SCAN in 18 of 70 random defects, by 0.55 eV on average (19% of those formation energies) and up to 1.3. After two, a third round did so in 8 of 50 others, by 0.47 eV on average (23% of those formation energies) and up to 1.0. A state with fewer than two unpaired electrons had our DFT code's light search for lower electronic states, and its standard one lowered none of 180 such states. In 139 defects, VASP's r²SCAN levels on the same structures differed by 0.02 eV on average (0.8% of the first layer's HSE06 gap).", "notes": ["In charge 0 the atoms ended in different forms in HSE06 and r²SCAN, so part of their difference is one of structure.", "In charge +1 it lies 6.8 Å into the In₀.₅Ga₀.₅P from interface 1, the (001) interface of GaAs under In₀.₅Ga₀.₅P.", "In charge −1 it lies 6.4 Å into the In₀.₅Ga₀.₅P from interface 1, the (001) interface of GaAs under In₀.₅Ga₀.₅P."], "conventions": "Edges, levels and orbitals count from each functional's own valence edge of GaAs, where that layer comes nearest to the defect. A formation energy has the Fermi level there, and exchanges atoms with H₂ molecules. Atoms keep their numbers in the clean stack. The near atoms' places count from the defect's centre, with z across the layers. Each is at its periodic image nearest that, so a bond may cross the cell's edge. An IAO charge is an atom's charge in our DFT code's intrinsic atomic orbitals. A distortion includes any shift of whole layers against each other, which so small a cell can exaggerate.", "band_edges_eV": {"HSE06": {"GaAs": {"valence": 0.0, "conduction": 1.25}, "In₀.₅Ga₀.₅P": {"valence": -0.36, "conduction": 1.4}}, "HISS": {"GaAs": {"valence": 0.0, "conduction": 1.62}, "In₀.₅Ga₀.₅P": {"valence": -0.39, "conduction": 1.76}}, "TASK": {"GaAs": {"valence": 0.0, "conduction": 1.56}, "In₀.₅Ga₀.₅P": {"valence": -0.33, "conduction": 1.78}}, "r²SCAN": {"GaAs": {"valence": 0.0, "conduction": 0.85}, "In₀.₅Ga₀.₅P": {"valence": -0.31, "conduction": 1.05}}, "G₀W₀ from HSE06, in the bulk crystal, on HSE06's scale, with no like correction to the defect's levels": {"known_error": "G₀W₀'s edges aren't shown to be better than the hybrids'. It has no vertex terms or vibrations, its gap of Si is 1.41 eV, or 26% over the 1.12 measured at room temperature, and a start from r²SCAN made seven crystals' gaps 6 to 15% narrower.", "GaAs": {"valence": -0.58, "conduction": 0.91}, "In₀.₅Ga₀.₅P": {"valence": -0.95, "conduction": 1.04}}}, "lowest held charges as the Fermi level rises through the gap of GaAs": {"HSE06": ["+1", "−1"], "HISS": ["+1", "−1"], "TASK": ["+1", "−1"], "r²SCAN": ["+1", "−1"]}, "charge_transition_levels": [{"charges": "+1/0", "eV": {"HSE06": 1.22, "HISS": 1.51, "TASK": 1.24, "r²SCAN": 0.93}, "against GaAs": {"in the gap": ["HSE06", "HISS", "TASK"], "over the conduction edge": ["r²SCAN"]}, "in_HSE06": {"both_charges_can_be_the_lowest": false, "mass_weighted_distortion_angstrom_root_u": 6.6, "note": "The two charges differ in their bonds, so the distortion and any relaxation energy include that rebonding, which may have a barrier.", "from the edges of GaAs, eV": {"over_valence": 1.22, "under_conduction": 0.03}, "from the edges of In₀.₅Ga₀.₅P, eV": {"over_valence": 1.57, "under_conduction": 0.19}, "at the fixed atoms of charge +1": {"vertical_level_eV": 1.51, "relaxation_energy_eV": 0.3}, "at the fixed atoms of charge 0": {"vertical_level_eV": 0.5, "relaxation_energy_eV": 0.71}, "eV in a cell of twice the area": 1.21}}, {"charges": "+1/−1", "eV": {"HSE06": 0.86, "HISS": 1.08, "TASK": 0.79, "r²SCAN": 0.62}, "against GaAs": {"in the gap": ["HSE06", "HISS", "TASK", "r²SCAN"]}, "in_HSE06": {"both_charges_can_be_the_lowest": true, "mass_weighted_distortion_angstrom_root_u": 10.5, "note": "The two charges differ in their bonds, so the distortion and any relaxation energy include that rebonding, which may have a barrier.", "from the edges of GaAs, eV": {"over_valence": 0.86, "under_conduction": 0.39}, "from the edges of In₀.₅Ga₀.₅P, eV": {"over_valence": 1.21, "under_conduction": 0.55}, "eV in a cell of twice the area": 0.86}}, {"charges": "0/−1", "eV": {"HSE06": 0.5, "HISS": 0.65, "TASK": 0.33, "r²SCAN": 0.32}, "against GaAs": {"in the gap": ["HSE06", "HISS", "TASK", "r²SCAN"]}, "in_HSE06": {"both_charges_can_be_the_lowest": false, "mass_weighted_distortion_angstrom_root_u": 7.6, "note": "The two charges differ in their bonds, so the distortion and any relaxation energy include that rebonding, which may have a barrier.", "from the edges of GaAs, eV": {"over_valence": 0.5, "under_conduction": 0.75}, "from the edges of In₀.₅Ga₀.₅P, eV": {"over_valence": 0.85, "under_conduction": 0.9}, "at the fixed atoms of charge 0": {"vertical_level_eV": 1.47, "relaxation_energy_eV": 0.98}, "eV in a cell of twice the area": 0.51}}], "U = E(q+1) + E(q−1) − 2E(q), in eV, by q": {"0": {"HSE06": -0.72, "HISS": -0.87, "TASK": -0.91, "r²SCAN": -0.61}}, "charge_states": [{"charge": "+1", "formation_energy_eV": {"HSE06": 0.64, "HISS": 0.45, "r²SCAN": 0.83}, "in_HSE06": {"net_spin_moment_mu_B": 0, "atoms": [{"atom": "H193", "bonds_angstrom": {"P137": 1.418}, "iao_charge": -0.02}, {"atom": "P137", "bonds_angstrom": {"H193": 1.418, "Ga133": 2.375, "In145": 2.538, "In129": 2.54}, "bond_angles_degrees": [97.9, 104.5, 105.7, 111.5, 117.2, 117.4], "iao_charge": -0.07, "iao_charge_in_the_clean_stack": -0.23}, {"atom": "Ga149", "bonds_angstrom": {"P154": 2.306, "P157": 2.325, "P142": 2.328}, "bond_angles_degrees": [117.7, 117.9, 121.1], "iao_charge": 0.27, "iao_charge_in_the_clean_stack": 0.16}], "new_bonds_angstrom": {"P137–H193": 1.42}, "broken_bonds_angstrom": {"P137–Ga149": 3.44}, "largest_move_of_a_host_atom_angstrom": {"within 5 Å": 0.62, "beyond": 0.12}, "included_correction_for_periodic_images_eV": 0.04, "near_atoms_angstrom": {"H193": [-0.31, 0.58, 1.49], "P137": [-1.25, 1.35, 0.77], "P142": [1.59, -1.78, 1.04], "P125": [1.55, 1.12, -1.81], "Ga133": [0.28, 2.64, -0.5], "In129": [-2.65, -0.37, -0.48], "P122": [-1.02, -1.77, -1.8], "Ga149": [0.57, -0.71, 2.84], "In131": [3.1, -0.3, -0.39], "Ga134": [0.24, -3.19, -0.37], "Ga117": [0.26, -0.32, -3.22], "P141": [1.57, 3.92, 1.03], "P157": [1.61, 1.07, 3.92], "In145": [-2.63, 2.57, 2.51], "P154": [-1.08, -1.84, 3.98], "P121": [-1.06, 3.99, -1.88], "P144": [-4.1, -1.75, 1.05]}}, "change of HSE06's formation energy in a cell of twice the area, eV": 0.02, "higher_forms_without_the_electronic_search": {"HSE06": [{"eV_higher": 0.08, "net_spin_moment_mu_B": 0, "new_bonds_angstrom": {"P122–H193": 1.41, "In129–H193": 2.1}, "broken_bonds_angstrom": {"P122–In129": 3.44}}], "r²SCAN": [{"eV_higher": 0.03, "net_spin_moment_mu_B": 0, "new_bonds_angstrom": {"P125–H193": 1.42}, "broken_bonds_angstrom": {"P125–Ga133": 3.4}}, {"eV_higher": 0.08, "net_spin_moment_mu_B": 0, "new_bonds_angstrom": {"P122–H193": 1.42, "In129–H193": 2.09}, "broken_bonds_angstrom": {"P122–In129": 3.43}}, {"eV_higher": 0.12, "net_spin_moment_mu_B": 0, "new_bonds_angstrom": {"In129–H193": 2.08, "P137–H193": 1.42}, "broken_bonds_angstrom": {"In129–P137": 3.38}}]}}, {"charge": "0", "formation_energy_eV": {"HSE06": 1.86, "HISS": 1.96, "r²SCAN": 1.76}, "in_HSE06": {"net_spin_moment_mu_B": 1, "atoms": [{"atom": "H193", "bonds_angstrom": {"P137": 1.476}, "iao_charge": -0.03}, {"atom": "In145", "bonds_angstrom": {"P143": 2.537, "P159": 2.539, "P153": 2.541, "P137": 2.814}, "bond_angles_degrees": [104.5, 106.2, 110.2, 110.4, 112.7, 112.8], "iao_charge": 0.2, "iao_charge_in_the_clean_stack": 0.3}], "new_bonds_angstrom": {"P137–H193": 1.48}, "largest_move_of_a_host_atom_angstrom": {"within 5 Å": 0.35, "beyond": 0.03}, "hirshfeld_spins": {"In145": 0.26, "P137": 0.12, "H193": 0.1, "P153": 0.06}, "hyperfine_couplings_MHz": [{"atom": "In145", "isotope": "In-115", "isotropic": 2648.2, "principal_values": [2545.6, 2547.8, 2851.3]}, {"atom": "H193", "isotope": "H-1", "isotropic": 324.7, "principal_values": [324.0, 324.2, 326.0]}, {"atom": "P137", "isotope": "P-31", "isotropic": 162.3, "principal_values": [132.2, 176.4, 178.3]}, {"atom": "P153", "isotope": "P-31", "isotropic": 107.2, "principal_values": [87.6, 89.4, 144.5]}], "localised_orbitals": [{"eV": 0.56, "spin": "up", "filling": 1.0, "share_on_the_near_atoms": 0.64, "largest_shares": {"In145": 0.24, "H193": 0.13, "P137": 0.12, "P153": 0.06}}, {"eV": 1.46, "spin": "down", "filling": 0.0, "share_on_the_near_atoms": 0.62, "largest_shares": {"In145": 0.21, "H193": 0.11, "P137": 0.1, "P153": 0.05}}], "included_correction_for_periodic_images_eV": 0.0, "near_atoms_angstrom": {"H193": [0.0, 0.0, 0.0], "P137": [-0.83, 0.88, 0.84], "Ga149": [0.31, -0.39, 2.55], "P142": [1.59, -1.77, 1.06], "Ga133": [0.3, 2.58, -0.41], "P125": [1.58, 1.12, -1.81], "In129": [-2.67, -0.37, -0.42], "P122": [-1.04, -1.76, -1.8], "In131": [3.09, -0.33, -0.38], "Ga134": [0.26, -3.16, -0.35], "Ga117": [0.26, -0.32, -3.19], "In145": [-2.54, 2.46, 2.43], "P157": [1.58, 1.08, 3.91], "P141": [1.58, 3.94, 1.06], "P154": [-1.05, -1.76, 3.92], "P121": [-1.04, 3.94, -1.8], "P144": [-4.13, -1.76, 1.07], "P153": [-1.04, 3.91, 3.87], "P159": [-4.1, 1.07, 3.88], "P143": [-4.1, 3.91, 1.04]}}, "change of HSE06's formation energy in a cell of twice the area, eV": 0.01, "higher_forms_without_the_electronic_search": {"r²SCAN": [{"eV_higher": 0.06, "net_spin_moment_mu_B": 1, "new_bonds_angstrom": {"P122–H193": 1.47}}, {"eV_higher": 0.12, "net_spin_moment_mu_B": 1, "new_bonds_angstrom": {"P137–H193": 1.41}, "broken_bonds_angstrom": {"P137–Ga149": 3.81}}, {"eV_higher": 0.42, "net_spin_moment_mu_B": 1}, {"eV_higher": 0.45, "net_spin_moment_mu_B": 1, "new_bonds_angstrom": {"In129–H193": 1.91, "P137–H193": 1.53}, "broken_bonds_angstrom": {"In129–P137": 3.43}}]}}, {"charge": "−1", "formation_energy_eV": {"HSE06": 2.35, "HISS": 2.6, "r²SCAN": 2.07}, "in_HSE06": {"net_spin_moment_mu_B": 0, "atoms": [{"atom": "H193", "bonds_angstrom": {"Ga149": 1.69}, "iao_charge": -0.21}, {"atom": "Ga149", "bonds_angstrom": {"H193": 1.69, "P137": 2.36, "P157": 2.391, "P142": 2.391}, "bond_angles_degrees": [86.2, 86.6, 87.0, 117.1, 117.3, 124.6], "iao_charge": 0.15, "iao_charge_in_the_clean_stack": 0.16}, {"atom": "P154", "bonds_angstrom": {"Ga166": 2.356, "In146": 2.508, "In161": 2.508}, "bond_angles_degrees": [100.6, 103.8, 104.8], "iao_charge": -0.29, "iao_charge_in_the_clean_stack": -0.23}], "new_bonds_angstrom": {"Ga149–H193": 1.69}, "broken_bonds_angstrom": {"Ga149–P154": 2.84}, "largest_move_of_a_host_atom_angstrom": {"within 5 Å": 0.64, "beyond": 0.11}, "included_correction_for_periodic_images_eV": 0.04, "near_atoms_angstrom": {"P137": [-1.13, 1.14, 0.99], "Ga149": [0.64, 0.03, 2.09], "H193": [1.69, 0.97, 1.15], "Ga133": [0.25, 2.5, -0.36], "P125": [1.54, 1.09, -1.8], "P142": [1.59, -1.86, 0.99], "In129": [-2.6, -0.36, -0.39], "P122": [-1.03, -1.78, -1.79], "In131": [3.07, -0.33, -0.35], "Ga117": [0.26, -0.34, -3.19], "Ga134": [0.25, -3.23, -0.37], "P154": [-0.91, -1.64, 3.8], "P141": [1.56, 3.92, 1.05], "In145": [-2.6, 2.5, 2.5], "P121": [-1.03, 3.92, -1.81], "P157": [1.59, 1.12, 3.99], "P144": [-4.09, -1.78, 1.07], "In146": [-2.5, -3.11, 2.54], "In161": [-2.5, -0.39, 5.28], "Ga166": [0.21, -3.13, 5.24]}}, "change of HSE06's formation energy in a cell of twice the area, eV": 0.02, "higher_forms_without_the_electronic_search": {"HSE06": [{"eV_higher": 0.11, "net_spin_moment_mu_B": 0, "new_bonds_angstrom": {"In129–H193": 2.14, "In146–H193": 2.07}}], "r²SCAN": [{"eV_higher": 0.13, "net_spin_moment_mu_B": 0, "new_bonds_angstrom": {"In129–H193": 2.11, "In146–H193": 2.04}}, {"eV_higher": 0.66, "net_spin_moment_mu_B": 0, "new_bonds_angstrom": {"P122–H193": 1.5}}, {"eV_higher": 0.85, "net_spin_moment_mu_B": 0, "new_bonds_angstrom": {"Ga149–H193": 1.54}, "broken_bonds_angstrom": {"P137–Ga149": 3.93}}, {"eV_higher": 1.02, "net_spin_moment_mu_B": 0, "new_bonds_angstrom": {"Ga133–H193": 1.54}, "broken_bonds_angstrom": {"P125–Ga133": 3.87}}]}}], "agreement_of_the_functionals": {"formation_energies_of_one_sign": "3 of 3"}, "run_times": ["r²SCAN relaxation in our DFT code (192 atoms): 93 s on 16 vCPUs (AMD EPYC).", "search of the defect's forms with the learned potential PET-MAD, 2 runs (193 atoms): 154 to 272 s each on 16 vCPUs (AMD EPYC, Intel Xeon).", "r²SCAN single point with a search for lower states in our DFT code (192 atoms): 129 s on 32 vCPUs (AMD EPYC).", "r²SCAN rough single points on the proposed forms in our DFT code, 8 runs (193 atoms): 210 to 265 s each on 16 vCPUs (AMD EPYC 9755, Intel Xeon 6975P-C).", "r²SCAN relaxation in our DFT code, 23 runs (193 atoms): 11 to 23 s each on one H100.", "relaxations with a learned potential, and not DFT, 6 runs (193 atoms): 4 to 11 s each on one shared H100.", "r²SCAN single point with a search for lower states in our DFT code, 3 runs (193 atoms): 14 to 18 s each on one H100.", "HSE06 relaxation in our DFT code (192 atoms): 200 s on 32 vCPUs (AMD EPYC).", "HSE06 single point with a search for lower states in our DFT code (192 atoms): 57 s on one H200.", "HSE06 relaxation in our DFT code, 9 runs (193 to 385 atoms): 18 to 90 s each on one H100.", "HSE06 single point with a search for lower states in our DFT code, 6 runs (193 atoms): 49 to 56 s each on one H100.", "HISS single point with a search for lower states in our DFT code, 3 runs (193 atoms): 65 to 66 s each on one H100.", "HISS single point with a search for lower states in our DFT code (192 atoms): 77 s on one H200.", "TASK single point with a search for lower states in our DFT code, 3 runs (193 atoms): 14 to 18 s each on one H100.", "TASK single point with a search for lower states in our DFT code (192 atoms): 100 s on 32 vCPUs (AMD EPYC).", "HSE06 relaxation in our DFT code (385 atoms): 1,383 s on 60 vCPUs (AMD EPYC)."]}